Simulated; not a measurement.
{"series": "Ions by the loss of Me from MMe(CO), in the gas", "what_changes": "the central atom, M", "about": "These values are gathered from the members' own records, and the series may have further members that aren't given here. A pair of members is compared in the methods that have both. The methods disagree on it if two put it in opposite orders, each by more than any stated margin, and it's otherwise too close to tell if one is within that margin. Signs are counted likewise. A percentage is null where the mean size is within the margin. Agreement between methods doesn't show that they're right.", "quantities": [{"quantity": "the threshold at 0 K of dissociative attachment, with the electron on what is lost, in eV", "methods_and_checks": ["A threshold is the least energy that an electron has to bring for the parts at rest, with no barrier or resonance calculated, and a negative one means that the step gives out energy. Single points in PySCF, in a triple-zeta basis with diffuse functions (quadruple zeta for CCSD(T)), on ωB97X-D3(BJ) structures, with a shared spin–orbit shift and, unless the value is vertical, zero-point energy. A member may never have been made. Each ion has the lowest form that any start reached. Other isomers weren't searched for, and may lie lower. Thresholds of attachment aren't checked against measurements."], "members": [{"member": "e⁻ + MoMe(CO) → Mo(CO) + CH3⁻", "ωB97M-V": 2.66, "PBE0-D3(BJ)": 2.61, "r²SCAN-D4": 2.54, "B2GP-PLYP-D3(BJ)": 2.7, "CCSD(T)": 2.6}, {"member": "e⁻ + MnMe(CO) → Mn(CO) + CH3⁻", "note": "Mn(CO) has its CO only loosely held, 4.1 Å from Mn at the nearest, with no true bond. In the reference determinant of CCSD(T), MnMe(CO) is a mixture of spins (⟨S²⟩ is 6.70, against 6.00 for a pure quintet), which makes CCSD(T) and B2GP-PLYP-D3(BJ) less sure. MnMe(CO) keeps 1 imaginary mode, of up to 76i cm⁻¹, which pushing the atoms that way didn't remove.", "ωB97M-V": 1.87, "PBE0-D3(BJ)": 2.52, "r²SCAN-D4": 2.96, "B2GP-PLYP-D3(BJ)": 1.75, "CCSD(T)": 1.8}, {"member": "e⁻ + RuMe(CO) → Ru(CO) + CH3⁻", "ωB97M-V": 2.23, "PBE0-D3(BJ)": 2.35, "r²SCAN-D4": 2.39, "B2GP-PLYP-D3(BJ)": 2.37, "CCSD(T)": 2.33}, {"member": "e⁻ + CoMe(CO) → Co(CO) + CH3⁻", "note": "In ωB97M-V, Co(CO) is a mixture of spins (⟨S²⟩ is 0.99, against 0.75 for a pure doublet), and no energy is corrected for that.", "ωB97M-V": 2.75, "PBE0-D3(BJ)": 2.87, "r²SCAN-D4": 2.75, "B2GP-PLYP-D3(BJ)": 3.06, "CCSD(T)": 2.76}, {"member": "e⁻ + RhMe(CO) → Rh(CO) + CH3⁻", "ωB97M-V": 2.07, "PBE0-D3(BJ)": 2.34, "r²SCAN-D4": 2.5, "B2GP-PLYP-D3(BJ)": 2.39, "CCSD(T)": 2.35}, {"member": "e⁻ + IrMe(CO) → Ir(CO) + CH3⁻", "ωB97M-V": 2.19, "PBE0-D3(BJ)": 2.45, "r²SCAN-D4": 2.49, "B2GP-PLYP-D3(BJ)": 2.47, "CCSD(T)": 2.34}, {"member": "e⁻ + AuMe(CO) → Au(CO) + CH3⁻", "ωB97M-V": 3.44, "PBE0-D3(BJ)": 3.47, "r²SCAN-D4": 3.43, "B2GP-PLYP-D3(BJ)": 3.54, "CCSD(T)": 3.43}], "agreement": {"margin": 0.05, "all methods": {"on_each_member's_sign": {"agree": 7, "disagree": 0}, "on_each_pair's_order": {"agree": 11, "disagree": 6, "too_close_to_tell": 4}}, "PBE0-D3(BJ) against ωB97M-V": {"on_each_member's_sign": {"agree": 7, "disagree": 0}, "on_each_pair's_order": {"agree": 16, "disagree": 3, "too_close_to_tell": 2}, "mean_difference": 0.2, "mean_absolute_difference_as_percent_of_the_mean_size": 8.7, "mean_absolute_difference_in_changes_between_members_as_percent_of_their_mean_size": 41.6}, "r²SCAN-D4 against ωB97M-V": {"on_each_member's_sign": {"agree": 7, "disagree": 0}, "on_each_pair's_order": {"agree": 11, "disagree": 6, "too_close_to_tell": 4}, "mean_difference": 0.264, "mean_absolute_difference_as_percent_of_the_mean_size": 12.3, "mean_absolute_difference_in_changes_between_members_as_percent_of_their_mean_size": 73.5}, "B2GP-PLYP-D3(BJ) against ωB97M-V": {"on_each_member's_sign": {"agree": 7, "disagree": 0}, "on_each_pair's_order": {"agree": 19, "disagree": 0, "too_close_to_tell": 2}, "mean_difference": 0.153, "mean_absolute_difference_as_percent_of_the_mean_size": 7.6, "mean_absolute_difference_in_changes_between_members_as_percent_of_their_mean_size": 31.2}, "CCSD(T) against ωB97M-V": {"on_each_member's_sign": {"agree": 7, "disagree": 0}, "on_each_pair's_order": {"agree": 18, "disagree": 0, "too_close_to_tell": 3}, "mean_difference": 0.0571, "mean_absolute_difference_as_percent_of_the_mean_size": 4.0, "mean_absolute_difference_in_changes_between_members_as_percent_of_their_mean_size": 24.2}}}, {"quantity": "the threshold at 0 K of dissociative ionisation, in eV", "methods_and_checks": ["A threshold is the least energy that an electron has to bring for the parts at rest, with no barrier or resonance calculated, and a negative one means that the step gives out energy. Single points in PySCF, in a triple-zeta basis with diffuse functions (quadruple zeta for CCSD(T)), on ωB97X-D3(BJ) structures, with a shared spin–orbit shift and, unless the value is vertical, zero-point energy. A member may never have been made. Each ion has the lowest form that any start reached. Other isomers weren't searched for, and may lie lower. The check that follows covers only the members that are marked as within it. On 16 measured thresholds of dissociative ionisation (of halomethanes, three hydrides and three carbonyls), ωB97M-V is off by a mean of 0.25 eV (2.1%), which passes the limit of 3% that was set beforehand, as do its trends."], "members": [{"member": "e⁻ + MoMe(CO) → Mo(CO)⁺ + CH3 + 2 e⁻", "ωB97M-V": 8.84, "PBE0-D3(BJ)": 9.0, "r²SCAN-D4": 9.05, "B2GP-PLYP-D3(BJ)": 8.87, "CCSD(T)": 8.93}, {"member": "e⁻ + MnMe(CO) → Mn(CO)⁺ + CH3 + 2 e⁻", "note": "In the reference determinant of CCSD(T), MnMe(CO) is a mixture of spins (⟨S²⟩ is 6.70, against 6.00 for a pure quintet), which makes CCSD(T) and B2GP-PLYP-D3(BJ) less sure. MnMe(CO) keeps 1 imaginary mode, of up to 76i cm⁻¹, which pushing the atoms that way didn't remove.", "ωB97M-V": 9.04, "PBE0-D3(BJ)": 9.05, "r²SCAN-D4": 9.23, "B2GP-PLYP-D3(BJ)": 8.53, "CCSD(T)": 8.79}, {"member": "e⁻ + RuMe(CO) → Ru(CO)⁺ + CH3 + 2 e⁻", "note": "CCSD(T) is unsure, since its triples move it by 0.65 eV for this value.", "ωB97M-V": 9.68, "PBE0-D3(BJ)": 9.87, "r²SCAN-D4": 10.06, "B2GP-PLYP-D3(BJ)": 10.0, "CCSD(T)": 9.91}, {"member": "e⁻ + CoMe(CO) → Co(CO)⁺ + CH3 + 2 e⁻", "ωB97M-V": 9.42, "PBE0-D3(BJ)": 9.59, "r²SCAN-D4": 9.89, "B2GP-PLYP-D3(BJ)": 9.66, "CCSD(T)": 9.75}, {"member": "e⁻ + RhMe(CO) → Rh(CO)⁺ + CH3 + 2 e⁻", "note": "ωB97M-V is 0.46 eV from CCSD(T) for this value, so the main value is unsure. CCSD(T) is unsure, since its triples move it by 0.76 eV for this value.", "ωB97M-V": 9.81, "PBE0-D3(BJ)": 10.07, "r²SCAN-D4": 10.31, "B2GP-PLYP-D3(BJ)": 10.32, "CCSD(T)": 10.26}, {"member": "e⁻ + IrMe(CO) → Ir(CO)⁺ + CH3 + 2 e⁻", "note": "ωB97M-V is 0.42 eV from CCSD(T) for this value, so the main value is unsure. The spin–orbit shift, which is only rough for a transition metal's ions, is 0.31 eV for this value.", "ωB97M-V": 10.66, "PBE0-D3(BJ)": 10.95, "r²SCAN-D4": 11.09, "B2GP-PLYP-D3(BJ)": 11.18, "CCSD(T)": 11.08}, {"member": "e⁻ + AuMe(CO) → Au(CO)⁺ + CH3 + 2 e⁻", "ωB97M-V": 10.82, "PBE0-D3(BJ)": 11.03, "r²SCAN-D4": 11.2, "B2GP-PLYP-D3(BJ)": 11.06, "CCSD(T)": 11.02}], "agreement": {"margin": 0.05, "all methods": {"on_each_member's_sign": {"agree": 7, "disagree": 0}, "on_each_pair's_order": {"agree": 19, "disagree": 2}}, "PBE0-D3(BJ) against ωB97M-V": {"on_each_member's_sign": {"agree": 7, "disagree": 0}, "on_each_pair's_order": {"agree": 20, "disagree": 0, "too_close_to_tell": 1}, "mean_difference": 0.184, "mean_absolute_difference_as_percent_of_the_mean_size": 1.9, "mean_absolute_difference_in_changes_between_members_as_percent_of_their_mean_size": 11.3}, "r²SCAN-D4 against ωB97M-V": {"on_each_member's_sign": {"agree": 7, "disagree": 0}, "on_each_pair's_order": {"agree": 21, "disagree": 0}, "mean_difference": 0.366, "mean_absolute_difference_as_percent_of_the_mean_size": 3.7, "mean_absolute_difference_in_changes_between_members_as_percent_of_their_mean_size": 15.7}, "B2GP-PLYP-D3(BJ) against ωB97M-V": {"on_each_member's_sign": {"agree": 7, "disagree": 0}, "on_each_pair's_order": {"agree": 19, "disagree": 2}, "mean_difference": 0.193, "mean_absolute_difference_as_percent_of_the_mean_size": 3.5, "mean_absolute_difference_in_changes_between_members_as_percent_of_their_mean_size": 43.2}, "CCSD(T) against ωB97M-V": {"on_each_member's_sign": {"agree": 7, "disagree": 0}, "on_each_pair's_order": {"agree": 19, "disagree": 2}, "mean_difference": 0.21, "mean_absolute_difference_as_percent_of_the_mean_size": 2.9, "mean_absolute_difference_in_changes_between_members_as_percent_of_their_mean_size": 30.2}}}, {"quantity": "the threshold at 0 K of dissociative attachment, with the electron on what remains, in eV", "methods_and_checks": ["A threshold is the least energy that an electron has to bring for the parts at rest, with no barrier or resonance calculated, and a negative one means that the step gives out energy. Single points in PySCF, in a triple-zeta basis with diffuse functions (quadruple zeta for CCSD(T)), on ωB97X-D3(BJ) structures, with a shared spin–orbit shift and, unless the value is vertical, zero-point energy. A member may never have been made. Each ion has the lowest form that any start reached. Other isomers weren't searched for, and may lie lower. Thresholds of attachment aren't checked against measurements."], "members": [{"member": "e⁻ + MoMe(CO) → Mo(CO)⁻ + CH3", "note": "The methods disagree on the spin of Mo(CO)⁻: the doublet is lower in B2GP-PLYP-D3(BJ), by up to 0.11 eV. The relaxed Mo(CO)⁻ is taken as the quartet in every method. In ωB97M-V, Mo(CO)⁻ is a mixture of spins (⟨S²⟩ is 4.20, against 3.75 for a pure quartet), and no energy is corrected for that.", "ωB97M-V": 1.84, "PBE0-D3(BJ)": 1.8, "r²SCAN-D4": 1.65, "B2GP-PLYP-D3(BJ)": 1.88, "CCSD(T)": 1.62}, {"member": "e⁻ + MnMe(CO) → Mn(CO)⁻ (rearranged) + CH3", "note": "Mn(CO)⁻ has 1 new Mn–C contact at a bonding distance (2.06 Å). So this value isn't comparable with an intact ion's. In the reference determinant of CCSD(T), MnMe(CO) is a mixture of spins (⟨S²⟩ is 6.70, against 6.00 for a pure quintet), which makes CCSD(T) and B2GP-PLYP-D3(BJ) less sure. MnMe(CO) keeps 1 imaginary mode, of up to 76i cm⁻¹, which pushing the atoms that way didn't remove. Its own record has more doubts.", "ωB97M-V": 1.77, "PBE0-D3(BJ)": 1.89, "r²SCAN-D4": 1.85, "B2GP-PLYP-D3(BJ)": 1.69, "CCSD(T)": 1.72}, {"member": "e⁻ + RuMe(CO) → Ru(CO)⁻ + CH3", "note": "In the reference determinant of CCSD(T), Ru(CO)⁻ is a mixture of spins (⟨S²⟩ is 1.14, against 0.75 for a pure doublet), which makes CCSD(T) and B2GP-PLYP-D3(BJ) less sure.", "ωB97M-V": 1.37, "PBE0-D3(BJ)": 1.25, "r²SCAN-D4": 1.06, "B2GP-PLYP-D3(BJ)": 1.25, "CCSD(T)": 1.05}, {"member": "e⁻ + CoMe(CO) → Co(CO)⁻ + CH3", "note": "In ωB97M-V, Co(CO)⁻ is a mixture of spins (⟨S²⟩ is 2.25, against 2.00 for a pure triplet), and no energy is corrected for that.", "ωB97M-V": 2.19, "PBE0-D3(BJ)": 1.99, "r²SCAN-D4": 1.62, "B2GP-PLYP-D3(BJ)": 2.2, "CCSD(T)": 1.84}, {"member": "e⁻ + RhMe(CO) → Rh(CO)⁻ + CH3", "ωB97M-V": 1.27, "PBE0-D3(BJ)": 1.1, "r²SCAN-D4": 0.96, "B2GP-PLYP-D3(BJ)": 0.76, "CCSD(T)": 0.94}, {"member": "e⁻ + IrMe(CO) → Ir(CO)⁻ + CH3", "note": "ωB97M-V is 0.39 eV from CCSD(T) for this value, so the main value is unsure.", "ωB97M-V": 1.35, "PBE0-D3(BJ)": 1.2, "r²SCAN-D4": 1.08, "B2GP-PLYP-D3(BJ)": 0.94, "CCSD(T)": 0.96}, {"member": "e⁻ + AuMe(CO) → Au(CO)⁻ + CH3", "ωB97M-V": 1.96, "PBE0-D3(BJ)": 1.88, "r²SCAN-D4": 1.8, "B2GP-PLYP-D3(BJ)": 1.81, "CCSD(T)": 1.66}], "agreement": {"margin": 0.05, "all methods": {"on_each_member's_sign": {"agree": 7, "disagree": 0}, "on_each_pair's_order": {"agree": 13, "disagree": 5, "too_close_to_tell": 3}}, "PBE0-D3(BJ) against ωB97M-V": {"on_each_member's_sign": {"agree": 7, "disagree": 0}, "on_each_pair's_order": {"agree": 18, "disagree": 1, "too_close_to_tell": 2}, "mean_difference": -0.0914, "mean_absolute_difference_as_percent_of_the_mean_size": 7.5, "mean_absolute_difference_in_changes_between_members_as_percent_of_their_mean_size": 29.0}, "r²SCAN-D4 against ωB97M-V": {"on_each_member's_sign": {"agree": 7, "disagree": 0}, "on_each_pair's_order": {"agree": 15, "disagree": 3, "too_close_to_tell": 3}, "mean_difference": -0.247, "mean_absolute_difference_as_percent_of_the_mean_size": 16.1, "mean_absolute_difference_in_changes_between_members_as_percent_of_their_mean_size": 53.3}, "B2GP-PLYP-D3(BJ) against ωB97M-V": {"on_each_member's_sign": {"agree": 7, "disagree": 0}, "on_each_pair's_order": {"agree": 19, "disagree": 1, "too_close_to_tell": 1}, "mean_difference": -0.174, "mean_absolute_difference_as_percent_of_the_mean_size": 11.2, "mean_absolute_difference_in_changes_between_members_as_percent_of_their_mean_size": 57.5}, "CCSD(T) against ωB97M-V": {"on_each_member's_sign": {"agree": 7, "disagree": 0}, "on_each_pair's_order": {"agree": 16, "disagree": 2, "too_close_to_tell": 3}, "mean_difference": -0.28, "mean_absolute_difference_as_percent_of_the_mean_size": 16.7, "mean_absolute_difference_in_changes_between_members_as_percent_of_their_mean_size": 29.4}}}]}